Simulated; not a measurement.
{"formula": "KCl", "space_group": "Fm-3m", "property": "sound speeds, the Debye temperature, and rough estimates of the thermal conductivity", "method": {"name": "Christoffel's equation for sound, starting from the crystal as relaxed in vdW-DF-cx", "program": "VASP 6.6.1", "run_in": "vdW-DF-cx", "by_quantity": ["Debye temperature, longitudinal speed of sound, transverse speed of sound: vdW-DF-cx, from the elastic constants"], "in_general": "The elastic constants, from strained cells in the ground state's own method, give the speeds and the Debye temperature. Cahill's model gives the conductivity of a glass, and Slack's formula a rough one for the crystal, with no scattering calculated and the anharmonicity guessed from Poisson's ratio. In our test on 51 measured crystals, with r²SCAN's elastic constants, Slack's was typically off by a factor of 2.6, either way. The ground state's own program gives the stresses. Our own scripts fit the elastic constants to them, and apply the published formulas."}, "structure": {"cell": {"a": 6.293}, "sites": [["K", "4a", 0, 0, 0], ["Cl", "4b", 0.5, 0.5, 0.5]], "relaxed_in": "vdW-DF-cx", "starting_structure": "a measured one from the Crystallography Open Database"}, "values": {"longitudinal_sound_speed_of_a_polycrystal_in_km/s": 3.88, "shear_sound_speed_of_a_polycrystal_in_km/s": 2.21, "Debye_mean_of_the_sound_speeds_in_km/s": 2.37, "highest_sound_speed_in_any_direction_in_km/s": 4.61, "lowest_sound_speed_in_any_direction_in_km/s": 1.74, "acoustic_impedance_of_a_polycrystal_in_MRayl": 7.7, "Debye_temperature_from_the_elastic_constants_in_K": 225, "least_lattice_thermal_conductivity_at_300_K_by_Cahill's_model_in_W/(m_K)": 0.45, "lattice_thermal_conductivity_at_300_K_by_Slack's_formula_in_W/(m_K)": 3.7}, "notes_on_the_results": {"notes": ["Sound, from the elastic constants by VASP's vdW-DF-cx: in a polycrystal 3.88 km/s lengthwise and 2.21 in shear, from a bulk modulus of 16.9 GPa, a shear modulus of 9.7 GPa and a density of 1.99 g/cm³. Its acoustic impedance is 7.7 MRayl.", "The three waves' speeds in km/s are 4.61, 1.74 and 1.74 along a. Over all directions they range from 1.74 to 4.61.", "Debye temperature: 225 K, from a mean speed of 2.37 km/s, which is over the single crystal's directions and weights the slowest waves most.", "Cahill's model gives 0.45 W/(m K) at 300 K for the conductivity that its lattice would have as a glass, which is roughly the least that it could have.", "Slack's formula gives 3.7 W/(m K) at 300 K, for 2 atoms in the primitive cell and a Grüneisen parameter of 1.54, which is only guessed from Poisson's ratio, 0.26. No scattering of phonons was calculated."]}, "run_times": {"this_calculation": ["The learned potential PET-OMat, finite-difference Hessian to precondition DFT's relaxation, 2 runs (2 atoms): 1 s each on 4 vCPUs (AMD EPYC).", "VASP, vdW-DF-cx relaxation in a fixed cell for the elastic constants, 2 runs (2 atoms, 7×7×7 k-mesh, 1 step): 16 to 22 s each on 16 vCPUs (AMD EPYC).", "Together these used 10 vCPU-minutes."]}}